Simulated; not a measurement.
{"formula": "C15H22O2", "space_group": "P2_1", "property": "relaxed structure and formation energy", "method": {"name": "r²SCAN+rVV10", "program": "dft", "known_error": "On molecular and organic crystals with hydrogen in our tests, none with a Hubbard U, it put 14 formation energies 0.1 eV per atom below their measured enthalpies, and made volumes 5% too small, on average. Its competing phases and elements may have used any of our builds. Put on one zero, their energies agreed within 0.13 meV per atom in nine of ten, but about one magnetic run in fifty ended in another state."}, "notes": ["The hull is built from a list of measured and predicted phases of these elements, in the same method. Most of those were relaxed by a learned potential and then loosely by DFT, which in a few left the potential's cell as it was.", "The formation energy leaves out zero-point energy, which matters with so much hydrogen.", "The cohesive energy is relative to free atoms, and not to free molecules.", "An organic compound can lie far above the hull and still keep, since its bonds change only over high barriers.", "The groups are judged by their atoms' distances, and leave out bonds to metals.", "A label such as C1 counts that element's sites, in the structure's order.", "The formation energy is relative to graphite, H₂ molecules and O₂ molecules.", "Our list of phases has no other structure of this formula, so none was compared.", "In a crystal of molecules, the gap in r²SCAN+rVV10 was typically 35 to 45% narrower than by G₀W₀ in our tests."], "structure": {"cell": {"a": 8.366, "b": 6.346, "c": 12.389, "beta": 109.18}, "sites": [["C", "2a", 0.0347, 0.0014, 0.4365], ["C", "2a", 0.0445, 0.5701, 0.6868], ["C", "2a", 0.069, 0.1729, 0.1558], ["C", "2a", 0.0798, 0.7978, 0.2083], ["C", "2a", 0.0905, 0.0228, 0.2559], ["C", "2a", 0.1894, 0.7653, 0.1361], ["C", "2a", 0.191, 0.1377, 0.091], ["C", "2a", 0.2188, 0.9503, 0.4575], ["C", "2a", 0.228, 0.5, 0.7493], ["C", "2a", 0.2436, 0.9196, 0.0819], ["C", "2a", 0.2608, 0.0472, 0.3567], ["C", "2a", 0.2697, 0.2788, 0.7174], ["C", "2a", 0.321, 0.2747, 0.3827], ["C", "2a", 0.3541, 0.6557, 0.7291], ["C", "2a", 0.3503, 0.879, 0.0082], ["H", "2a", 0.0507, 0.2632, 0.8454], ["H", "2a", 0.0573, 0.6465, 0.9068], ["H", "2a", 0.046, 0.7429, 0.6781], ["H", "2a", 0.0738, 0.3382, 0.1813], ["H", "2a", 0.1112, 0.6808, 0.2771], ["H", "2a", 0.176, 0.1608, 0.7197], ["H", "2a", 0.2228, 0.6034, 0.1233], ["H", "2a", 0.2267, 0.372, 0.4028], ["H", "2a", 0.2252, 0.7776, 0.4572], ["H", "2a", 0.244, 0.5004, 0.8409], ["H", "2a", 0.2754, 0.2804, 0.6307], ["H", "2a", 0.2992, 0.0019, 0.5418], ["H", "2a", 0.2894, 0.9406, 0.9219], ["H", "2a", 0.3325, 0.8165, 0.7527], ["H", "2a", 0.3436, 0.6553, 0.639], ["H", "2a", 0.3517, 0.3469, 0.3118], ["H", "2a", 0.36, 0.9571, 0.3378], ["H", "2a", 0.3931, 0.2289, 0.7755], ["H", "2a", 0.3733, 0.7108, 0.0033], ["H", "2a", 0.4358, 0.2782, 0.4573], ["H", "2a", 0.4834, 0.6116, 0.7788], ["H", "2a", 0.4725, 0.9587, 0.0409], ["O", "2a", 0.0369, 0.4927, 0.4927], ["O", "2a", 0.2378, 0.2835, 0.0433]], "relaxed_in": "r²SCAN+rVV10", "before_relaxation": {"source": "a measured one from the Crystallography Open Database", "space_group": "P2_1", "cell": {"a": 8.55, "b": 6.481, "c": 12.584, "beta": 108.16}, "sites": [["C", "2a", 0.0331, 0, 0.4316], ["C", "2a", 0.0428, 0.5712, 0.6884], ["C", "2a", 0.0703, 0.1767, 0.1561], ["C", "2a", 0.0812, 0.8081, 0.2057], ["C", "2a", 0.0901, 0.0275, 0.2539], ["C", "2a", 0.1913, 0.7795, 0.1345], ["C", "2a", 0.1925, 0.1445, 0.0929], ["C", "2a", 0.2136, 0.9544, 0.451], ["C", "2a", 0.2217, 0.5023, 0.7485], ["C", "2a", 0.245, 0.9307, 0.0825], ["C", "2a", 0.2551, 0.0513, 0.352], ["C", "2a", 0.2618, 0.2838, 0.7194], ["C", "2a", 0.3133, 0.2741, 0.3777], ["C", "2a", 0.344, 0.6538, 0.7254], ["C", "2a", 0.3522, 0.8949, 0.0099], ["H", "2a", 0.0315, 0.2788, 0.8387], ["H", "2a", 0.0401, 0.6622, 0.8958], ["H", "2a", 0.048, 0.7219, 0.6841], ["H", "2a", 0.0814, 0.3168, 0.1846], ["H", "2a", 0.1121, 0.7098, 0.2669], ["H", "2a", 0.1783, 0.1905, 0.7263], ["H", "2a", 0.2249, 0.6458, 0.1258], ["H", "2a", 0.2283, 0.3536, 0.3933], ["H", "2a", 0.2328, 0.8067, 0.4535], ["H", "2a", 0.2379, 0.5056, 0.829], ["H", "2a", 0.2656, 0.281, 0.644], ["H", "2a", 0.2806, 0.0147, 0.5209], ["H", "2a", 0.2973, 0.9445, 0.9358], ["H", "2a", 0.3235, 0.7898, 0.7482], ["H", "2a", 0.3314, 0.6542, 0.6469], ["H", "2a", 0.3376, 0.3319, 0.3144], ["H", "2a", 0.3415, 0.9703, 0.3355], ["H", "2a", 0.3666, 0.2426, 0.7696], ["H", "2a", 0.3736, 0.7499, 0.0071], ["H", "2a", 0.4106, 0.2766, 0.4416], ["H", "2a", 0.4541, 0.6127, 0.7666], ["H", "2a", 0.4544, 0.9673, 0.0404], ["O", "2a", 0.0369, 0.4865, 0.4987], ["O", "2a", 0.2401, 0.2891, 0.0485]]}}, "values": {"formation_energy_eV_per_atom": -0.195, "energy_above_hull_meV_per_atom": 118, "cohesive_energy_eV_per_atom": 4.62, "band_gap_eV": 3.0, "gap_is_direct": false, "least_direct_gap_eV": 3.06, "density_g_per_cm3": 1.25, "volume_Å3_per_atom": 7.96, "magnetic_order": "none", "covalent_groups_of_non_metals_per_formula_unit": {"C15H22O2": 1}, "dimensions_of_bonding": 0, "is_polar": true, "nearest_neighbours_Å": {"C–H": 1.09, "C–O": 1.21, "C–C": 1.35}, "neighbours": {"C1 and C7": "1 O at 1.21 to 1.23 Å and 2 C at 1.47 to 1.52 Å", "C2, C9 and C11": "1 H at 1.09 to 1.10 Å and 3 C at 1.52 to 1.56 Å", "C3, C4 and C8": "2 H at 1.09 to 1.10 Å (106 to 107° apart) and 2 C at 1.49 to 1.54 Å (C–C–C 105 to 115°)", "C5": "4 C at 1.53 to 1.56 Å", "C6": "1 H at 1.09 Å and 2 C at 1.35 and 1.49 Å (C–C–C 125°)", "C10": "3 C (1 at 1.35, 1 at 1.47 and 1 at 1.49 Å)", "C12, C13, C14 and C15": "3 H at 1.09 Å and 1 C at 1.49 to 1.53 Å", "H1, H2, H3, H4, H5, H6, H7, H8, H9, H10, H11, H12, H13, H14, H15, H16, H17, H18, H19, H20, H21 and H22": "1 C at 1.09 to 1.10 Å", "O1 and O2": "1 C at 1.21 to 1.23 Å"}, "lowest_mixture_of_other_formulas": [{"formula": "CH4", "space_group": "I-43m", "share_of_atoms": 0.577, "formation_energy_eV_per_atom": -0.258, "structure_is_from": "the Materials Project"}, {"formula": "C", "share_of_atoms": 0.269}, {"formula": "H2O", "space_group": "R-3", "share_of_atoms": 0.154, "formation_energy_eV_per_atom": -1.067, "structure_is_from": "the Materials Project"}], "energy_above_that_mixture_meV_per_atom": 118}, "measured": ["Measured at 173 K: a = 8.550 Å, b = 6.481 Å, c = 12.584 Å and β = 108.16° (Feng et al., RSC Advances, 2014; COD 7217795). The relaxed volume is 6.2% smaller. In the measured cell, the relaxed fractional coordinates put every atom but H within 0.11 Å of its measured place, and every H within 0.27 Å. A measured place of H is often rough, above all where it was found with X-rays, which hardly see H and put it too near the atom that it is bonded to."], "notes_on_the_results": {"notes": ["DFT reaches this structure both by itself and after a learned potential has taken the relaxation's first steps. No distortion of lower symmetry was looked for, except any that an order of spins or orbitals brings, so the crystal may be unstable against one.", "Its volume ends 6% smaller than in the measured structure from which it began. The calculation leaves out thermal and zero-point expansion.", "The strongest bonds, judged by their lengths, form separate C₁₅H₂₂O₂ groups, and the shortest contact between those is H–H at 2.13 Å. Between atoms other than H it is C–O at 3.19 Å.", "No moments survive from a start with parallel spins.", "The band gap is indirect, from the zone-boundary point k = (0.5, 0.5, −0.5) to Γ. The least direct gap lies at Γ. Here k is in the reciprocal axes of the conventional cell."]}, "run_times": {"relaxation_and_ground_state": ["The learned potential PET-MAD, first guess at the structure, which DFT may not use (78 atoms): 93 s on 4 vCPUs (AMD EPYC).", "r²SCAN+rVV10 single point, 2 runs (78 atoms, 18 k-points, spin-polarised): 15 to 22 s each on 16 vCPUs (AMD EPYC).", "r²SCAN+rVV10 relaxation, 3 runs (78 atoms): from 26 s (12 k-points, 11 steps) to 36 s (18 k-points, 12 steps) on 16 vCPUs (AMD EPYC), summing to 91 s.", "r²SCAN+rVV10 single point with band energies, 2 runs (78 atoms, 18 k-points): 21 s (bands at 21 k-points) and 29 s (bands at 54 k-points) on 16 vCPUs (AMD EPYC).", "Together these used 54 vCPU-minutes."]}}